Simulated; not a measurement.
{"formula": "Ca5GaGe2", "space_group": "I4/mcm", "property": "Bader charges", "method": {"name": "r²SCAN, with Bader's analysis of the density", "program": "our DFT code", "known_error": "In our tests on over 100 crystals, our DFT code's and VASP's mean charges of an element differed by 0.01 e in the median, and by about 0.3 e at most, in perchlorates, where our DFT code's match a calculation with all the electrons."}, "notes": ["A Bader charge is not an oxidation state: in a salt it's usually smaller, and in an alloy it also counts how the atoms share the space.", "Our own script averages the atoms' charges, and gives any maximum of the density on a bond between two like atoms of a non-metal or metalloid to those atoms.", "Electrons between the atoms, as in an electride, count as an atom's unless the density has a maximum there."], "caution": "The crystal's structure or ground state is in some doubt; see the notes after the results.", "structure": {"cell": {"a": 7.749, "c": 14.995}, "sites": [["Ca", "4c", 0, 0, 0], ["Ca", "16l", 0.1767, 0.6767, 0.1395], ["Ga", "4a", 0, 0, 0.25], ["Ge", "8h", 0.3838, 0.8838, 0]], "relaxed_in": "r²SCAN", "starting_structure": "a calculated one from the Alexandria database"}, "values": {"mean_charges_e": {"Ca": 1.3, "Ga": -2.62, "Ge": -1.93}, "mean_basin_volumes_Å3": {"Ca": 17.0, "Ga": 61.4, "Ge": 39.5}}, "ground_state": {"method": "r²SCAN", "program": "our DFT code", "energy_above_hull_meV_per_atom": 57, "magnetic_order": "antiferromagnetic"}, "notes_on_the_results": {"notes": ["The remaining notes are on the crystal's structure and ground state.", "DFT often gives a metal weak moments that the real one lacks, so this one's may not be real."]}, "run_times": {"this_property": ["Our DFT code, r²SCAN single point with Bader charges (32 atoms, 100 k-points, spin-polarised): 97 s on 16 vCPUs (AMD EPYC)."]}}